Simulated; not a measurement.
{"formula": "SrPb2CrCl8", "space_group": "P2/m", "property": "Bader charges", "method": {"name": "r²SCAN+U+rVV10 (U = 1 eV on Cr), with Bader's analysis of the density", "program": "our DFT code", "known_error": "In our tests on over 100 crystals, our DFT code's and VASP's mean charges of an element differed by 0.01 e in the median, and by about 0.3 e at most, in perchlorates, where our DFT code's match a calculation with all the electrons."}, "notes": ["Sites are numbered by element in the order of the structure's list, and are given only where an element's atoms differ by 0.05 e or more.", "A Bader charge is not an oxidation state: in a salt it's usually smaller, and in an alloy it also counts how the atoms share the space.", "Our own script averages the atoms' charges, and gives any maximum of the density on a bond between two like atoms of a non-metal or metalloid to those atoms.", "The values leave out spin–orbit coupling.", "The remaining notes are on the crystal's structure and ground state.", "In our tests on five chlorides and bromides, the gap in r²SCAN with a U was up to 1.5 eV too narrow.", "r²SCAN+U+rVV10 can choose the wrong magnetic order, or give one to a crystal that really has none."], "values": {"mean_charges_e": {"Sr": 1.64, "Pb": 1.34, "Cr": 1.42, "Cl": -0.72}, "charges_of_unlike_sites_e": {"Cl1": -0.74, "Cl2": -0.68, "Cl3": -0.73}, "mean_basin_volumes_Å3": {"Sr": 19.6, "Pb": 24.1, "Cr": 11.8, "Cl": 33.2}}, "structure": {"cell": {"a": 6.285, "b": 8.32, "c": 6.689, "beta": 92.19}, "sites": [["Sr", "1a", 0, 0, 0], ["Pb", "2l", 0.5, 0.2657, 0.5], ["Cr", "1b", 0, 0.5, 0], ["Cl", "2m", 0.2534, 0, 0.6558], ["Cl", "2n", 0.2356, 0.5, 0.6637], ["Cl", "4o", 0.2305, 0.2871, 0.1356]], "relaxed_in": "r²SCAN+U+rVV10 (U = 1 eV on Cr)", "starting_structure": "a calculated one from the Alexandria database"}, "ground_state": {"method": "r²SCAN+U+rVV10", "program": "our DFT code", "energy_above_hull_meV_per_atom": 85, "magnetic_order": "antiferromagnetic"}, "run_times": {"this_property": ["Our DFT code, r²SCAN+U+rVV10 single point with Bader charges (24 atoms, 54 k-points, spin-polarised): 55 s on 16 vCPUs (Intel Xeon)."]}}